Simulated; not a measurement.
{"material": "amorphous Si₇₃H₂₇ at 2.068 g/cm³", "nominal_atomic_percent": {"H": 27.0, "Si": 73.0}, "how_its_cells_were_made": "Learned potentials (NEPs) cooled 6 melts of about 126 atoms (starting temperature 2000 to 2400 K) at 4.5 to 21 K/ps, at the stated density. Of several coolings of each, the amorphous one of lowest energy was annealed by the learned potential PET-MAD. The amorphous ones were 6 from NEP89. VASP, in r²SCAN+rVV10 without spin, then relaxed each glass's atoms at 0 K. Springs hindered gas molecules from forming while it was hot. The density is an input. So fast a quench leaves far more dangling bonds than a real film has, and the composition may really crystallise or unmix.", "cell": "Number 1 of 6. One cell's values scatter about the glass's.", "atoms_in_the_cell": {"H": 34, "Si": 91}, "structure": {"method": "A learned potential's quench, last relaxed in r²SCAN+rVV10 by our DFT code.", "cubic_cell_side_angstrom": 12.764, "positions_angstrom": {"H": [[10.93, 12.14, 5.2], [2.01, 10.96, 5.52], [1.28, 9.02, 9.12], [0.27, 3.61, 2.24], [3.22, 11.94, 8.56], [0.79, 5.34, 9.28], [0.04, 8.32, 12.34], [8.13, 11.48, 2.38], [5.04, 9.7, 9.27], [2.19, 11.79, 11.44], [11.3, 11.52, 8.91], [6.32, 11.34, 9.77], [11.78, 9.68, 7.23], [9.73, 9.46, 1.89], [12.23, 2.37, 10.82], [0.11, 5.91, 0.81], [11.27, 8.87, 9.7], [3.74, 7.9, 4.83], [1.8, 8.51, 3.69], [0.82, 2.11, 7.55], [10.96, 9.0, 0.29], [4.22, 8.73, 11.38], [8.87, 10.06, 0.21], [12.46, 12.07, 2.24], [0.36, 10.27, 2.18], [11.99, 11.67, 11.72], [0.24, 5.1, 11.57], [5.13, 10.23, 11.27], [0.94, 1.17, 9.64], [2.26, 8.62, 11.68], [0.3, 0.96, 5.32], [9.28, 10.83, 6.16], [0.35, 9.53, 4.07], [11.36, 1.87, 9.36]], "Si": [[8.28, 7.35, 0.79], [5.09, 10.83, 6.33], [1.35, 1.51, 0.45], [9.18, 2.77, 1.74], [6.07, 5.87, 8.74], [8.41, 2.86, 9.7], [6.43, 10.13, 4.53], [11.77, 8.92, 4.07], [5.85, 10.42, 12.55], [1.65, 10.27, 1.47], [10.23, 0.68, 4.97], [4.4, 9.22, 8.0], [2.22, 1.9, 9.88], [8.35, 3.84, 3.68], [5.94, 3.26, 6.51], [1.25, 1.77, 4.5], [6.14, 0.01, 9.39], [12.35, 5.05, 8.45], [9.86, 4.17, 5.44], [7.33, 1.27, 11.0], [8.51, 9.09, 4.48], [7.86, 0.48, 5.12], [10.09, 1.63, 8.61], [12.3, 6.55, 6.67], [3.61, 10.35, 2.79], [2.25, 12.11, 0.13], [6.8, 2.42, 4.58], [6.71, 6.9, 10.71], [10.39, 7.72, 12.56], [3.37, 0.98, 4.96], [9.07, 12.41, 11.06], [9.1, 7.89, 6.49], [1.0, 4.05, 4.96], [7.75, 8.93, 8.0], [4.3, 4.64, 9.54], [5.28, 8.66, 3.23], [10.65, 2.31, 6.5], [4.59, 4.91, 5.49], [11.3, 8.57, 6.36], [6.18, 8.49, 1.09], [1.42, 8.42, 0.12], [10.66, 3.79, 0.2], [5.8, 0.64, 1.88], [10.31, 5.72, 9.24], [9.47, 4.44, 11.02], [2.36, 7.43, 4.52], [8.06, 10.49, 11.81], [5.7, 6.91, 4.96], [4.8, 1.99, 3.44], [4.45, 6.85, 0.92], [2.14, 5.46, 3.24], [11.4, 5.94, 0.98], [7.3, 1.87, 0.57], [2.12, 6.4, 1.05], [12.04, 1.96, 12.23], [1.71, 5.14, 11.84], [0.27, 2.12, 2.44], [8.88, 7.29, 3.03], [11.0, 12.13, 1.93], [7.78, 5.49, 12.19], [4.18, 1.78, 7.02], [11.19, 6.79, 3.16], [11.0, 12.59, 12.37], [5.64, 5.2, 1.96], [4.42, 11.78, 1.04], [5.91, 7.66, 7.22], [12.7, 3.2, 7.06], [7.43, 4.2, 8.02], [4.92, 3.13, 11.28], [2.95, 3.35, 8.19], [7.23, 5.82, 3.57], [10.76, 1.45, 2.83], [6.71, 12.44, 7.08], [1.73, 7.05, 6.69], [7.07, 12.01, 3.29], [8.13, 8.68, 10.26], [9.92, 12.09, 8.92], [2.87, 6.34, 10.17], [9.09, 5.57, 7.13], [3.89, 0.46, 8.96], [3.3, 11.41, 4.9], [11.77, 5.27, 4.8], [2.38, 8.14, 8.62], [8.49, 11.02, 7.42], [2.5, 4.9, 6.57], [10.12, 10.23, 3.1], [2.65, 2.98, 11.91], [4.53, 7.29, 11.43], [4.11, 4.19, 3.33], [6.28, 3.91, 0.2], [10.32, 7.85, 10.24]]}}, "density": {"method": "It's an input.", "g_per_cm3": 2.07}, "pressure": {"method": "The static pressure at that density, in r²SCAN+rVV10 by our DFT code.", "known_error": "It was within 1.5 GPa of VASP's in 19 films. It depends on the quench, and isn't a prediction of a deposited film's stress.", "gpa": 3.0}, "thermal_conductivity": {"method": "Calculated by the harmonic theory of Allen and Feldman, in r²SCAN+rVV10 without spin, by our plane-wave PAW DFT code. That relaxed the cell's atoms again at its volume, to 0.003 eV/Å, and found its force constants by perturbation theory, at 500 eV and the k-point (¼, ¼, ¼). They were interpolated to 4×4×4 wavevectors. The long-ranged forces of the Born charges are left out in this cell, where the filled and empty levels at that k-point, which may be a defect's, lie within 0.5 eV, and the levels there are smeared by 0.05 eV. A mode's diffusivity sums its couplings to the others by the heat flux, and we gave that sum's delta function a Gaussian's standard deviation of 1.1 meV, which is four spacings of the lower half of the modes. The modes have Bose–Einstein statistics, and the structure is frozen at every temperature. Anharmonicity, the long free paths of sound waves, any electrons' heat and a film's interfaces are left out.", "known_error": "It failed its check, and can read far too low. For 17 films of silicon nitride, silicon and carbon at room temperature, it gave a median 0.7 of the measured value, and 0.4 to 1.0 for eight in ten. It told them apart no better than one constant does. Hydrogenated silicon came out at a third of the measured value, and a bulk diamond-like carbon at under a tenth. Three carbon films read 0.8 to 1.5 at room temperature, and 0.4 to 0.9 at 100 K.", "at_300_k_w_per_m_k": 0.536, "along_x_y_and_z_at_300_k_w_per_m_k": [0.462, 0.528, 0.619], "by_temperature_w_per_m_k": {"100 K": 0.325, "150 K": 0.42, "200 K": 0.477, "250 K": 0.513, "300 K": 0.536, "400 K": 0.563, "500 K": 0.577, "600 K": 0.585}}, "run_times": ["r²SCAN+rVV10 relaxation, perturbation theory and Allen–Feldman sums in our DFT code (125 atoms): 1,851 s on 16 vCPUs (AMD EPYC)."]}